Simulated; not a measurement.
{"material": "amorphous InGaZnO₄", "defect": "Au in place of In", "method": "These results are calculated by density functional theory, in the hybrid HSE06 unless a key names another functional. The film is modelled by 6 periodic cells, with no surface, which were chosen from 8 for a low energy and a wide gap. First the learned potential PET-MAD-S 1.6 quenched them from the melt at about 60 K/ps, with springs to keep hot anions from pairing. r²SCAN then aged each by keeping whichever of over 100 local disturbances lowered it, and r²SCAN+rVV10 relaxed it to zero stress. Plain r²SCAN then relaxed its atoms once more. Each site is a random In atom of a cell. The film only relaxes about the defect, and isn't melted or annealed with it, so an impurity that was there during growth may be bonded otherwise. Our plane-wave PAW DFT code relaxed each charge at fixed volume and spin, first in r²SCAN (500 eV) from distorted starts and from the neighbouring charges' structures, and then in HSE06 (450 eV) from the best of those, at the k-point (¼, ¼, ¼), with Γ too for the band edges. Spin–orbit coupling and zero-point motion are left out. Charged cells have Kumagai and Oba's correction, and vertical levels that of Gake et al., both in our own code, with the film's dielectric constants from perturbation theory in r²SCAN, at Γ in one to three of its cells.", "known_error": "In our tests, mostly on vacancies, H and main-group guests in oxides and nitrides, a site's thermodynamic level in HSE06 moved by 0.05 eV in VASP at the same structures (root mean square), by 0.2 in a cell four times as large, and by 0.2 with 60% more starts, which moved a mean of six sites by 0.1. Most hardly moved, and a few by 1 eV or more. Those starts moved HSE06's vertical levels by 0.4 eV, and formation energies in both HSE06 and r²SCAN by 0.2, apart from two sites in Si₃N₄. Where we compared them, HSE06's gaps of such cells lay from about 1.5 eV under measured ones (SiO₂ and AlN) to about 1 over (Nb₂O₅), so whether a level near an edge is in a real film's gap isn't settled.", "check_against_measurements": "In HSE06, eleven vertical levels in amorphous oxides were 0.9 eV from measured absorption, photoemission and detrapping energies (root mean square), which misses our bar of 0.6, though an absorption also has the attraction that these leave out. The error in a change was 1.2 eV, against 2.1 for predicting none. HSE06's thermodynamic levels in two silicate glasses failed against redox potentials in melts: under 80% of pairs were in order, and changes were worse than predicting none. A melt compensates each charge and these cells don't, and the errors follow the defect's charge, by about 1 eV for each unit.", "definitions": "A level is the Fermi level at which two relaxed charges are equal in energy, whatever barrier lies between them. A vertical level keeps the atoms of its first charge, and has no attraction between electron and hole. Each method's edges are its own highest filled and lowest empty levels of the same cell with nothing added. They can be tail states, and they and the film's own traps can lie on the miscoordinated atoms that a fast quench leaves. U is the level at which a charge gains an electron less that at which it loses one. It is given only at sites where every carrier is on or beside the defect, and the spin on the Au changes in both steps with no bond between anions made or broken, so its mean needn't be the difference of the mean levels. A carrier counts as spread if under about half of it lies in a sphere of 15 atoms' volume. So small a cell can't hold a shallow, hydrogen-like state. A state with no unpaired electron is spin-restricted. Each method has its own state of each charge, which is the lowest that it found, except that one with a spread carrier has to be 0.7 eV lower to count, and one with a carrier trapped elsewhere 0.5 eV. Charges that weren't tried can be lower, as the film itself can trap further carriers. A bond is any contact within 0.45 Å of the covalent radii's sum that no third atom bridges at over 80°. Formation energies have the Fermi level at the method's own valence edge, and exchange atoms with fcc Au and tetragonal In. They leave out what the glass itself gained, where undoing the defect shows a gain. If the Au held all the change, its formal valence would be the charge plus 3.", "charges_tried": ["+1", "0", "−1", "−2"], "sites": 6, "levels": [{"charges": "+1/0", "above_valence_edge_in_hse06_ev": {"mean": 0.65, "standard_deviation": 0.31, "sites": 6}, "below_conduction_edge_in_hse06_ev": {"mean": 2.04, "standard_deviation": 0.26, "sites": 6}, "above_valence_edge_by_site_in_hse06_ev": [0.82, 0.48, 0.2, 1.03, 0.49, 0.86], "above_valence_edge_where_all_carriers_are_on_or_beside_the_defect_in_hse06_ev": {"mean": 0.68, "standard_deviation": 0.33, "sites": 5}, "above_valence_edge_in_r2scan_ev": {"mean": 0.09, "standard_deviation": 0.2, "sites": 6}, "notes_on_hse06": ["At 1 of the 6 sites the spin changes on the atoms beside the Au, and hardly on the Au itself.", "At 1 of the 6 sites a carrier lies mainly on the film's atoms beyond the defect's first neighbours at charge +1, in a trap that the film has anyway or that the defect made."]}, {"charges": "0/−1", "above_valence_edge_in_hse06_ev": {"mean": 2.44, "standard_deviation": 0.25, "sites": 6}, "below_conduction_edge_in_hse06_ev": {"mean": 0.25, "standard_deviation": 0.16, "sites": 6}, "above_valence_edge_by_site_in_hse06_ev": [2.59, 2.38, 2.36, 2.49, 2.05, 2.78], "above_valence_edge_in_r2scan_ev": {"mean": 1.6, "standard_deviation": 0.21, "sites": 6}, "notes_on_hse06": ["At 1 of the 6 sites it lies above the conduction edge, so charge −1 is at best metastable."]}, {"charges": "−1/−2", "above_valence_edge_in_hse06_ev": {"mean": 2.09, "standard_deviation": 0.32, "sites": 6}, "below_conduction_edge_in_hse06_ev": {"mean": 0.6, "standard_deviation": 0.32, "sites": 6}, "above_valence_edge_by_site_in_hse06_ev": [2.11, 1.88, 1.97, 2.67, 2.18, 1.75], "above_valence_edge_in_r2scan_ev": {"mean": 1.25, "standard_deviation": 0.32, "sites": 6}}, {"charges": "0/−2", "above_valence_edge_in_hse06_ev": {"mean": 2.27, "standard_deviation": 0.18, "sites": 6}, "below_conduction_edge_in_hse06_ev": {"mean": 0.42, "standard_deviation": 0.12, "sites": 6}, "above_valence_edge_by_site_in_hse06_ev": [2.35, 2.13, 2.17, 2.58, 2.11, 2.27], "above_valence_edge_in_r2scan_ev": {"mean": 1.43, "standard_deviation": 0.18, "sites": 6}}], "vertical_levels": [{"from_charge": "+1", "to_charge": "0", "above_valence_edge_in_hse06_ev": {"mean": 1.79, "standard_deviation": 0.41, "sites": 5}, "below_conduction_edge_in_hse06_ev": {"mean": 0.94, "standard_deviation": 0.35, "sites": 5}, "above_valence_edge_by_site_in_hse06_ev": [2.03, 1.45, 1.25, 2.11, null, 2.1], "notes_on_hse06": ["At 1 of the 6 sites there is no value, as a carrier lay away from the defect, the orbital nearest the gap wasn't the defect's, the changed state wasn't found on it, or a calculation failed. The mean leaves such sites out."]}, {"from_charge": "0", "to_charge": "+1", "above_valence_edge_in_hse06_ev": {"mean": -0.06, "standard_deviation": 0.25, "sites": 2}, "below_conduction_edge_in_hse06_ev": {"mean": 2.76, "standard_deviation": 0.13, "sites": 2}, "above_valence_edge_by_site_in_hse06_ev": [null, -0.24, null, 0.12, null, null], "notes_on_hse06": ["At 4 of the 6 sites there is no value, as a carrier lay away from the defect, the orbital nearest the gap wasn't the defect's, the changed state wasn't found on it, or a calculation failed. The mean leaves such sites out.", "At 1 of the 6 sites it lies within the valence band."]}, {"from_charge": "0", "to_charge": "−1", "above_valence_edge_in_hse06_ev": {"mean": 3.48, "standard_deviation": 0.02, "sites": 2}, "below_conduction_edge_in_hse06_ev": {"mean": -0.92, "standard_deviation": 0.06, "sites": 2}, "above_valence_edge_by_site_in_hse06_ev": [null, 3.49, null, null, 3.46, null], "notes_on_hse06": ["At 4 of the 6 sites there is no value, as a carrier lay away from the defect, the orbital nearest the gap wasn't the defect's, the changed state wasn't found on it, or a calculation failed. The mean leaves such sites out.", "At 2 of the 6 sites it lies within the conduction band."]}, {"from_charge": "−1", "to_charge": "0", "above_valence_edge_in_hse06_ev": {"mean": 0.89, "standard_deviation": 0.36, "sites": 6}, "below_conduction_edge_in_hse06_ev": {"mean": 1.8, "standard_deviation": 0.37, "sites": 6}, "above_valence_edge_by_site_in_hse06_ev": [1.18, 1.19, 0.71, 1.17, 0.75, 0.31]}, {"from_charge": "−1", "to_charge": "−2", "above_valence_edge_in_hse06_ev": {"mean": 3.66, "standard_deviation": 0.41, "sites": 5}, "below_conduction_edge_in_hse06_ev": {"mean": -0.95, "standard_deviation": 0.43, "sites": 5}, "above_valence_edge_by_site_in_hse06_ev": [3.8, null, 3.73, 4.08, 3.7, 2.97], "notes_on_hse06": ["At 5 of the 6 sites it lies within the conduction band.", "At 1 of the 6 sites there is no value, as a carrier lay away from the defect, the orbital nearest the gap wasn't the defect's, the changed state wasn't found on it, or a calculation failed. The mean leaves such sites out."]}, {"from_charge": "−2", "to_charge": "−1", "above_valence_edge_in_hse06_ev": {"mean": 0.67, "standard_deviation": 0.09, "sites": 5}, "below_conduction_edge_in_hse06_ev": {"mean": 2.04, "standard_deviation": 0.07, "sites": 5}, "above_valence_edge_by_site_in_hse06_ev": [0.7, null, 0.75, 0.66, 0.53, 0.71], "notes_on_hse06": ["At 1 of the 6 sites there is no value, as a carrier lay away from the defect, the orbital nearest the gap wasn't the defect's, the changed state wasn't found on it, or a calculation failed. The mean leaves such sites out."]}], "u_by_charge_in_hse06_ev": {"0": {"mean": 1.76, "standard_deviation": 0.21, "sites": 4}, "−1": {"mean": -0.35, "standard_deviation": 0.45, "sites": 6}}, "states_in_hse06": [{"charge": "+1", "sites_by_where_its_carriers_lie": {"on or beside the defect": 5, "some trapped elsewhere in the film": 1}, "sites_where_it_is_the_lowest_of_the_charges_tried_somewhere_in_the_gap": 6, "sites_by_unpaired_electrons": {"1": 6}, "sites_by_element_with_most_spin": {"O": 6}, "the_guests_spin_and_bonds_are_of": "the 5 of these sites with no carrier elsewhere", "spin_on_the_added_Au_where_the_state_has_unpaired_electrons": {"mean": 0.23, "standard_deviation": 0.1, "sites": 5}, "bonds_of_the_added_Au": {"O": {"mean_number": 5.0, "mean_length_angstrom": 2.07}}, "formation_energy_in_r2scan_ev": {"mean": 4.63, "standard_deviation": 0.33, "sites": 6}}, {"charge": "0", "sites_by_where_its_carriers_lie": {"on or beside the defect": 6}, "sites_where_it_is_the_lowest_of_the_charges_tried_somewhere_in_the_gap": 6, "sites_by_unpaired_electrons": {"0": 6}, "bonds_of_the_added_Au": {"O": {"mean_number": 4.0, "mean_length_angstrom": 2.0}}, "formation_energy_in_r2scan_ev": {"mean": 4.71, "standard_deviation": 0.33, "sites": 6}}, {"charge": "−1", "sites_by_where_its_carriers_lie": {"on or beside the defect": 6}, "sites_where_it_is_the_lowest_of_the_charges_tried_somewhere_in_the_gap": 2, "sites_by_unpaired_electrons": {"1": 6}, "sites_by_element_with_most_spin": {"Au": 6}, "spin_on_the_added_Au_where_the_state_has_unpaired_electrons": {"mean": 0.52, "standard_deviation": 0.03, "sites": 6}, "bonds_of_the_added_Au": {"O": {"mean_number": 3.7, "mean_length_angstrom": 2.14}}, "formation_energy_in_r2scan_ev": {"mean": 6.31, "standard_deviation": 0.3, "sites": 6}}, {"charge": "−2", "sites_by_where_its_carriers_lie": {"on or beside the defect": 6}, "sites_where_it_is_the_lowest_of_the_charges_tried_somewhere_in_the_gap": 6, "sites_by_unpaired_electrons": {"0": 6}, "bonds_of_the_added_Au": {"O": {"mean_number": 2.0, "mean_length_angstrom": 2.0}, "In": {"mean_number": 0.2, "mean_length_angstrom": 2.79}, "Zn": {"mean_number": 0.2, "mean_length_angstrom": 2.99}, "Ga": {"mean_number": 0.2, "mean_length_angstrom": 2.5}}, "formation_energy_in_r2scan_ev": {"mean": 7.57, "standard_deviation": 0.58, "sites": 6}}], "film": {"cells": 6, "atoms_in_a_cell": {"Ga": 15, "In": 15, "O": 60, "Zn": 15}, "atoms_of_all_its_cells_by_number_of_bonds_in_r2scan": {"Ga": {"4": 48, "5": 37, "6": 5}, "In": {"5": 43, "6": 47}, "O": {"2": 1, "3": 147, "4": 210, "5": 2}, "Zn": {"3": 1, "4": 60, "5": 28, "6": 1}}, "density_in_r2scan_rvv10_g_per_cm3": 6.09, "static_dielectric_constant_in_r2scan": 12.78, "electronic_dielectric_constant_in_r2scan": 4.14, "gap_in_hse06_ev": 2.69, "gap_in_r2scan_ev": 1.5, "cells_found_to_trap_one_hole_stably_with_nothing_added_in_hse06": "6 of 6", "level_of_that_hole_above_valence_edge_in_hse06_ev": {"mean": 0.62, "standard_deviation": 0.11, "sites": 6}, "cells_found_to_trap_one_electron_stably_with_nothing_added_in_hse06": "0 of 6"}, "run_times": ["a batch of r²SCAN relaxations in our DFT code, 137 runs (105 atoms): 16 to 1,143 s each on 16 vCPUs (AMD EPYC, Intel Xeon).", "a batch of r²SCAN single points in our DFT code, 6 runs (105 atoms): 10 to 14 s each on 16 vCPUs (AMD EPYC).", "a batch of HSE06 relaxations in our DFT code, 38 runs (105 atoms): 78 to 3,582 s each on 16 vCPUs (AMD EPYC).", "a batch of HSE06 single points in our DFT code, 12 runs (105 atoms): 35 to 1,115 s each on 16 vCPUs (AMD EPYC)."]}